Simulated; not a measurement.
{"formula": "Zn2GeO4", "space_group": "R-3", "property": "barrier to an ion's migration", "of": {"ion": "Zn", "charge": 2, "mechanism": "vacancy", "path": "the easiest that leads in all three directions"}, "method": {"name": "r²SCAN in a supercell, on paths from nudged elastic bands in the learned potential PET-MAD", "program": "The DFT code, with UPET 0.3.1 and ASE 3.30 for the paths", "known_error": "For doubly charged ions in crystals without moments we have compared only four barriers with measurements, which plain r²SCAN missed by 0.1 to 0.3 eV, three of them too low."}, "notes": ["The barrier is the least energy, above the lowest form of one isolated vacancy, at which the hops that were found join into one network in three directions. The energy to make the vacancy, its binding to other defects, and zero-point motion are left out.", "The supercell has 84 atoms and repeats every 10.4 Å, with the crystal's lattice held. The vacancy is made by removing Zn²⁺, against a uniform background charge, so no polaron goes with it.", "The potential's own figures and the size corrections come from structures that the learned potential PET-MAD relaxed and DFT didn't. The potential was trained on r²SCAN, and has no notion of charge.", "Each energy has its own size correction, for the strain between the defect and its periodic copies, which the potential finds in a cell of 168 atoms. By a sum over point charges, the charge's interaction with its copies makes the barrier too high by about 1.0 eV divided by the static permittivity, which wasn't calculated.", "DFT starts each form from the potential's structure, and can relax it into another, so two forms with one energy in DFT may have become the same.", "The limiting hop is that of DFT's path, and needn't be the one that sets the potential's own barrier.", "An element's sites are numbered in the order in which the structure lists them.", "The search follows a limited number of forms and hops, and can miss a lower path.", "Fixed settings of the search for hops, unless a run says otherwise: BFGS relaxes the defect's forms to 0.015 eV/Å or for 150 steps, whichever comes first. Each hop is first relaxed halfway along, in up to 5 of the roomiest ways past the atoms in between. Only hops that may bear on a barrier, and a few more, get a band, by one of those ways. Another way gets one only if its middle lies below that band's top, so a lower way can be missed. A band starts with 5 to 9 images between its ends, and has springs of 1 eV/Å² and the improved tangent. FIRE moves it to 0.3 eV/Å or for 25 steps, and then, with its top image climbing and looser limits for the others, to 0.04 eV/Å or for 80 steps. A band that passes a resting place is split there. A top image that hasn't settled is then moved on its own, by BFGS. A hop is given up if its ends relax to other places, if over 0.12 eV/Å is left on its top image, or if an atom jumps over 2.2 Å between images. In a larger cell BFGS relaxes each form and saddle to 0.01 eV/Å or for 110 steps, with a saddle kept from moving along its band. Any band still running 120 minutes into the search is stopped, and so is any relaxation at 180 minutes.", "Fixed settings of DFT's correction of a hop: it takes up to 10 quasi-Newton steps, which start from the potential's force constants and move no atom over 0.2 Å. They end once the next is predicted to change the energy by under 0.02 eV, or 0.06 after the last that is allowed, and that change is added. A saddle whose first forces reach 0.15 eV/Å (rms) is also tested by a step off it, if any step is left.", "The remaining notes are on the crystal's structure and ground state.", "A real form can lie above another if it is made at high pressure or temperature. DFT can also misrank two forms, as r²SCAN puts rutile above anatase, and hcp Co above bcc.", "The gap in r²SCAN is typically 20 to 30% too narrow, by our tests."], "caution": "Some of these results are doubtful; see the notes after them.", "values": {"barrier_in_all_three_directions_eV": 1.13, "hops_calculated_in_DFT": [{"between": "Zn2 and Zn2", "length_Å": 4.08, "saddle_above_the_lowest_form_eV": 1.13}, {"between": "Zn1 and Zn1", "length_Å": 3.29, "saddle_above_the_lowest_form_eV": 1.14}, {"between": "Zn2 and Zn2", "length_Å": 3.31, "saddle_above_the_lowest_form_eV": 1.16}, {"between": "Zn2 and Zn1", "length_Å": 4.11, "saddle_above_the_lowest_form_eV": 1.24}], "energy_above_the_lowest_form_eV": {"Zn2": 0.0, "Zn1": 0.1, "the split form on Zn1/Zn2": 0.1}, "neighbours_of_the_moving_ion": {"at_the_limiting_saddle": "2 O at 1.87 Å, 2 more O at 2.29 Å and 2 Ge at 2.71 Å", "nearest_other_atom_there": "O at 2.85 Å", "nearest_O_there_had_they_not_moved": "1.67 Å", "nearest_O_when_it_is_on_its_lattice_site": "4 at 1.94 to 1.98 Å"}, "size_correction_in_the_barrier_eV": -0.15, "by_the_learned_potential_alone": {"barrier_in_all_three_directions_eV": 1.11, "energies_along_the_limiting_hop_without_size_correction_eV": [0.0, 0.19, 0.46, 0.98, 1.3, 0.97, 0.45, 0.2, 0.01], "limiting_hop_bows_by_Å": 0.3}}, "structure": {"cell": {"a": 14.249, "c": 9.516}, "sites": [["Zn", "18f", 0.0215, 0.2117, 0.0843], ["Zn", "18f", 0.0243, 0.2152, 0.4172], ["Ge", "18f", 0.0196, 0.2143, 0.7498], ["O", "18f", 0.0027, 0.3279, 0.7485], ["O", "18f", 0.0842, 0.2088, 0.9037], ["O", "18f", 0.0877, 0.2106, 0.5976], ["O", "18f", 0.1015, 0.2142, 0.2501]], "relaxed_in": "r²SCAN", "starting_structure": "a measured one from the Crystallography Open Database"}, "ground_state": {"method": "r²SCAN", "program": "dft", "energy_above_hull_meV_per_atom": 8, "magnetic_order": "none"}, "notes_on_the_results": {"notes": ["As the potential relaxes it, without DFT, the vacancy is lowest at Zn2. It is 0.10 eV higher at Zn1; and 0.13 eV higher when split, with one Zn between two empty sites, Zn1 and Zn2, that lie 3.17 Å apart (that Zn has 4 O at 1.87 to 2.13 Å).", "The path also needs 3 other kinds of hop, with lower saddles, which this calculation left to the potential.", "On the potential's vacancy and saddle, r²SCAN found forces of 0.07 eV/Å (rms). Relaxing them in r²SCAN moved atoms by up to 0.09 Å. That took 1 step for the vacancy and 1 step for the saddle.", "Of 22 candidate hops, the potential has a finished band for 19. With no correction for the cell's size, it has the limiting hop's top at 1.30 eV. The lowest hops that this calculation left to the potential are one from Zn2 to the split form on Zn1/Zn2, of 1.73 Å, with its top at 0.30 eV; one from Zn1 to the split form on Zn1/Zn2, of 1.63 Å, at 0.36 eV; one from Zn2 to Zn1, of 3.30 Å along ⟨2 −1 0⟩, at 0.81 eV. Those with no finished band include one from Zn1 to Zn1, of 4.58 Å, whose roughly relaxed middle lies at 1.88 eV.", "The easiest path, which crosses the crystal along c, takes 0.72 eV, by a calculation that rests partly on structures which only the potential relaxed.", "In the supercell the potential has 0.81 eV for the saddle that limits its own easiest path, and on the same structures, with no atom moved, a second potential, PET-OMat, has 0.76 eV.", "The remaining notes are on the crystal's structure and ground state.", "The crystal lies 8 meV per atom above another structure of this formula, one from Alexandria in space group P4_122."]}, "run_times": {"this_property": ["The learned potential PET-MAD, relaxations and nudged elastic bands for a vacancy's hops, then single points of the smaller cell in PET-OMat (83 atoms, at least 19 paths, minima and saddles relaxed again with 167 atoms): 51 min on 16 vCPUs (AMD EPYC).", "The learned potential PET-MAD, finite-difference Hessian to precondition DFT's steps, 7 runs (83 atoms): 53 to 87 s each on 4 vCPUs, summing to 8.7 min.", "r²SCAN single point, 14 runs (83 atoms, 1 k-point, charged cell): 23 to 31 s each on 4 vCPUs (AMD EPYC), summing to 6.5 min.", "Together these used 15 vCPU-hours."]}}